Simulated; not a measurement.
{"formula": "VSnSb", "space_group": "Fmmm", "property": "magnetic ground state among collinear orders", "method": {"name": "r²SCAN", "program": "dft", "known_error": "On metals of V to Ni other than oxides and halides in our tests, it told rightly whether a magnet has a net moment or is an antiferromagnet in 82 of 96, made strong magnets' net moments 14% too large on average, and gave moments to 13 of 22 that have no magnetic order. Its competing phases and elements may have used any of our builds. Put on one zero, their energies agreed within 0.13 meV per atom in nine of ten, but about one magnetic run in fifty ended in another state."}, "notes": ["The moments are spins alone, and a site's is that within a sphere whose radius is about 0.4 of its atom's shortest bond.", "The values with spin–orbit coupling rest on a further run, with no atom moved and the spins started along c. All the others leave it out.", "r²SCAN puts grey tin, the reference for Sn, about 0.1 eV per atom too far below white tin, the metal (against the real difference in Mehl et al., arXiv:2010.07168). So a metal's formation energy can be about 0.1 eV too high for each Sn atom, as our fit to measured intermetallics also finds, with a wide scatter. That changes its energy above the hull only where elemental Sn is a competing phase.", "Plain r²SCAN's moments in the antiferromagnetic metals that we tested were about right where the measured ones are large, but 1 to 2 μB too high where those are about 2 μB or less. Plain r²SCAN also gives moments, small or large, to many metals that have no magnetic order.", "r²SCAN's large moments on V made several metals' volumes over 5% too large in our tests."], "caution": "Some of these results are doubtful; see the notes after them.", "structure": {"cell": {"a": 5.588, "b": 9.225, "c": 9.669}, "sites": [["V", "8f", 0.25, 0.25, 0.25], ["Sn", "8h", 0, 0.1574, 0], ["Sb", "8i", 0, 0, 0.3466]], "relaxed_in": "r²SCAN", "starting_structure": "a calculated one, made by putting other elements into a structure from the Materials Project or the Crystallography Open Database and relaxing it with the learned potential PET-OMat"}, "values": {"magnetic_order": "antiferromagnetic", "kind_of_order_is_decided_in_this_method": true, "net_moment_μB_per_formula_unit": 0.0, "site_moments_μB": {"V": [1.94, -1.94]}, "with_spin_orbit": {"sizes_of_spin_moments_μB": {"V": 1.95}}, "without_it_on_the_same_k_points": {"sizes_of_spin_moments_μB": {"V": 1.95}}, "list_of_orders": [{"order": "the ground state's order (spins opposed in all of the V–V pairs at 2.79 Å, none at 4.61 Å and none at 4.83 Å)", "energy_meV_per_magnetic_atom": -204}, {"order": "spins opposed in all of the V–V pairs at 2.79 Å, all at 4.61 Å and all at 4.83 Å (1.3 μB on V)", "energy_meV_per_magnetic_atom": -49}, {"order": "spins opposed in none of the V–V pairs at 2.79 Å, none at 4.61 Å and all at 4.83 Å (0.7 μB on V)", "energy_meV_per_magnetic_atom": -2.7}, {"order": "parallel spins (0.5 μB on V)", "energy_meV_per_magnetic_atom": 0}]}, "ground_state": {"method": "r²SCAN", "program": "dft", "energy_above_hull_meV_per_atom": 68}, "notes_on_the_results": {"notes": ["By their coarse meshes of k-points, the list's energies can be several meV off.", "Spins are opposed in all of the V–V pairs at 2.79 Å. The spins form alternating (100) layers, 2.8 Å apart.", "This is the lowest state found from 19 collinear starts. The list's distances and energies, per V, are from rougher runs with fewer k-points, on one structure close to the final one. With the two compared states relaxed and with the full k-points, this state lies 156 meV per V below parallel spins."]}}